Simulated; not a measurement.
{"formula": "Y2MgSe4", "space_group": "Fd-3m", "property": "doping limits", "method": {"name": "r²SCAN+rVV10 supercells of the charged native defects, at one k-point, corrected for their size, and set against HSE06's band edges", "program": "VASP 6.6.1, with our DFT code for the band edges and the permittivity, and pydefect 0.10.1 for the correction", "known_error": "Where two crystals' limits differed by 0.75 eV or more, the one with the lower value had reached the higher measured carrier density in 26 of 26 p-type pairs, mostly against three oxides, and 36 of 47 n-type ones, and in wide gaps the limits can be too hopeful by 0.7 eV or more."}, "notes": ["The limits are from vacancies of Y, Mg and Se; interstitial Y, Mg and Se; the antisites Se on Y, Se on Mg, Y on Se, Y on Mg, Mg on Se and Mg on Y. Net charges are in brackets, with any spin. With its electrons paired, each is taken at its usual charges, or, if it has none, at growing charges of both signs, up to one that is too great for it, and beyond 4 only as far as its ions' full charges lead. Unpaired electrons are tried where one of those states has a level for them. A listed state needn't be the defect's stable one anywhere in the gap, and at a high charge may include carriers that the host traps beside it. The supercell has 56 atoms, and its images lie 11.6 Å apart. There, at one mean-value k-point, away from Γ, VASP relaxed 66 defect structures with PBEsol, and then, with r²SCAN+rVV10, each defect's best at each charge that it held. A relaxation stops, often at its first step in the second functional, once it is predicted to gain under 4 meV more in the first or 8 meV in the second, and that gain is counted. One that runs out of steps may have up to 50 meV left. The size correction (after Kumagai and Oba) uses a static permittivity of 12.1.", "A limit is the Fermi level at which the first of these native defects costs nothing, and says nothing of whether a dopant dissolves or is shallow.", "The remaining notes are on the crystal's structure and ground state.", "The gap in r²SCAN+rVV10 is typically 20 to 30% too narrow, by our tests."], "structure": {"origin_choice": 2, "cell": {"a": 11.588}, "sites": [["Y", "16c", 0, 0, 0], ["Mg", "8b", 0.375, 0.375, 0.375], ["Se", "32e", 0.2459, 0.2459, 0.2459]], "relaxed_in": "r²SCAN+rVV10", "starting_structure": "a calculated one from the Materials Project"}, "values": {"host_band_gap_eV": 2.17, "p_type_limit_above_valence_band_eV": 0.29, "n_type_limit_below_conduction_band_eV": -0.63, "growth_for_these_limits": "the best for each doping"}, "ground_state": {"method": "r²SCAN+rVV10", "program": "our DFT code", "energy_above_hull_meV_per_atom": 7, "magnetic_order": "none"}, "notes_on_the_results": {"notes": ["Aligned by the mean electrostatic potential, HSE06's valence-band top lies 0.29 eV below r²SCAN+rVV10's, and its conduction-band bottom 0.11 eV above r²SCAN+rVV10's, whose gap is 1.77 eV with the supercell's settings. The chemical potentials are bounded by the crystal's competing phases, calculated in our DFT code with r²SCAN+rVV10 at 0 K. Any lower form of its own formula is ignored. These energies put the crystal 7 meV per atom above its competing phases of other formulas, which is within the functional's error, so it is taken as level with them, which narrows the chemical potentials' range or fixes them.", "p-type limit: 0.29 eV, counted from the valence-band top into the gap. With the Fermi level there, Y on Mg (+) costs nothing. By HSE06's edges that is too near the edge to tell whether p-type doping is hindered. This is with chemical potentials, counted from the elements at 0 K, of −5.13 eV for Y, −2.71 eV for Mg and −0.23 eV for Se, in equilibrium with solid MgSe from the Materials Project, solid Y₂Se₃ from the Materials Project and solid Y₈Se₁₅ (structure by analogy). The limit depends on how stable solid Y₈Se₁₅ really is, for which only a predicted structure was used.", "In that growth, with the Fermi level at the valence-band top, the formation energies, in the order in which the donors would pin it, are −0.29 eV for Y on Mg (+), −0.46 eV for interstitial Mg (2+), −0.41 eV for interstitial Y (3+), 0.76 eV for Mg on Se (4+), 1.35 eV for Y on Se (5+), 0.65 eV for the Se vacancy (2+), 0.86 eV for interstitial Y (2+, spin 1/2), 1.96 eV for Y on Se (4+, spin 1/2), 1.12 eV for Se on Mg (2+), 2.01 eV for Mg on Se (3+, spin 1/2), 3.31 eV for Y on Se (3+), 1.17 eV for Se on Y (+), 1.47 eV for Se on Mg (+, spin 1/2), 3.06 eV for Mg on Se (2+), 1.57 eV for interstitial Mg (+, spin 1/2), 5.37 eV for Y on Se (2+, spin 1/2) and 7.28 eV for Y on Se (+). Y on Mg (+) has 4 Se at 2.71 Å, where Mg had 4 Se at 2.59 Å.", "n-type limit: −0.63 eV, counted from the conduction-band bottom into the gap, and so inside the band. Only with the Fermi level there would Mg on Y (−) cost nothing. This is with chemical potentials, counted from the elements at 0 K, of −1.99 eV for Y, −0.62 eV for Mg and −2.32 eV for Se, in equilibrium with solid MgSe from the Materials Project, solid Y₂Se₃ from the Materials Project and solid Y₃Se₄ (structure by analogy). The limit depends on how stable solid Y₃Se₄ really is, for which only a predicted structure was used.", "In that growth, with the Fermi level at the conduction-band bottom, the formation energies, in the order in which the acceptors would pin it, are 0.63 eV for Mg on Y (−), 1.37 eV for the Mg vacancy (2−), 3.46 eV for the Y vacancy (3−), 3.68 eV for interstitial Se (2−), 6.42 eV for Se on Y (3−), 4.47 eV for the Y vacancy (2−, spin 1/2), 4.83 eV for Se on Mg (2−), 6.78 eV for Se on Y (2−, spin 1/2), 3.88 eV for interstitial Se (−, spin 1/2), 5.57 eV for Se on Mg (−, spin 1/2) and 7.06 eV for Se on Y (−). Mg on Y (−) has 6 Se at 2.78 Å, where Y had 6 Se at 2.85 Å.", "Se on Y (3+), Se on Y (2+), Se on Mg (4+) and Se on Mg (3+) are left out, since each doesn't hold that charge here, and takes electrons from the valence band or from distant atoms. The Se vacancy (2−), the Se vacancy (−), Se on Y (5−), Se on Y (4−), Se on Mg (4−), Se on Mg (3−), Y on Se (−), Mg on Se (2−) and Mg on Se (−) are left out, since each doesn't hold that charge here, and gives electrons to the conduction band or to distant atoms. Whether a defect holds a charge was tested only in PBEsol or r²SCAN, so a state that is left out might be held with the Fermi level between r²SCAN's band edge and HSE06's. Both limits lie beyond r²SCAN's own band edges, so such a state could pin the Fermi level sooner. A hole or an electron in a wide orbital that is made of a band's own states is taken to move with that band's edge from r²SCAN to HSE06. The formation energies above include that change, which is 0.11 eV for interstitial Mg (+, spin 1/2), 0.22 eV for Y on Se (+) and 0.22 eV for Y on Se (2+, spin 1/2)."]}, "run_times": {"this_property": ["Our DFT code, r²SCAN single point, 2 runs (14 atoms): 11 s (3×3×3 k-mesh) and 12 s (5×5×5 k-mesh) on 4 vCPUs (AMD EPYC).", "Our DFT code, r²SCAN single point with band energies, 3 runs (14 atoms): from 8 s (3×3×3 k-mesh, bands at 2 k-points) to 14 s (3×3×3 k-mesh, bands at 22 k-points) on 4 vCPUs (AMD EPYC), summing to 35 s.", "Our DFT code, HSE06 single point (14 atoms, 3×3×3 k-mesh): 29 s on 16 vCPUs (AMD EPYC).", "Our DFT code, r²SCAN DFPT Γ-point phonons, permittivity and Born charges with their ground state (14 atoms, 4×4×4 k-mesh, further k-points of its own for the field's response): 64 s on 16 vCPUs (AMD EPYC).", "pydefect, finite-size charge corrections, 95 runs: 2 to 3 s each on 4 vCPUs (AMD EPYC), summing to 3.4 min.", "Its runs, timed or not, include those on the perfect crystal, and any on an element, but not those behind its hull of competing phases."]}}